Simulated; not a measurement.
{"formula": "YZrCo", "space_group": "P2_1/m", "property": "relaxed structure and formation energy", "method": {"name": "r²SCAN", "program": "dft", "known_error": "On magnetic metals in our tests, it missed measured formation enthalpies by 0.08 eV per atom and volumes by 2% on average. Its competing phases and elements may have used any of our builds. Put on one zero, their energies agreed within 0.13 meV per atom in nine of ten, but about one magnetic run in fifty ended in another state."}, "notes": ["A learned potential took the relaxation's first steps, and DFT finished it. No distortion of lower symmetry was looked for, except any that an order of spins or orbitals brings, so the crystal may be unstable against one.", "The hull is built from a list of measured and predicted phases of these elements, in the same method. Most of those were relaxed by a learned potential and then loosely by DFT, which in a few left the potential's cell as it was.", "In our tests the cohesive energies of 22 transition metals missed by 0.4 eV per atom on average, and a compound carries its elements' errors in proportion.", "The states at the Fermi level are averaged over about 0.1 eV.", "The formation energy is relative to hcp Y (ferromagnetic in r²SCAN, unlike the real metal; the moments lower that metal by about 40 meV per Y atom), ω-Zr (lower in r²SCAN than its usual form) and ferromagnetic fcc Co (lower in r²SCAN than its usual form).", "Our list of phases has no other structure of this formula, so none was compared.", "r²SCAN puts the magnetic metals Cr, Fe and Co too low in energy beside many of their compounds, so one that has been made can seem unstable, most of all where that element is among its competing phases. In our tests, the formation energies of CoSb, Co₂P, Zr₂Co, HfCo₂, FeGe, FeSi and Cr₃Si lay about 0.1 to 0.2 eV per atom above measured ones, but those of Pt's alloys with Cr or Fe (CrPt₃, FePt, FePt₃ and Fe₃Pt) lay about as far below.", "r²SCAN can give a metal moments that are too large, or that the real one lacks, and can choose the wrong order."], "structure": {"cell": {"a": 5.484, "b": 4.274, "c": 5.854, "beta": 104.42}, "sites": [["Y", "2e", 0.0763, 0.25, 0.2799], ["Zr", "2e", 0.4635, 0.25, 0.8099], ["Co", "2e", 0.6205, 0.25, 0.4276]], "relaxed_in": "r²SCAN", "before_relaxation": {"source": "a calculated one from the Alexandria database", "space_group": "P2_1/m", "cell": {"a": 5.444, "b": 4.29, "c": 5.819, "beta": 104.28}, "sites": [["Y", "2e", 0.0732, 0.25, 0.2764], ["Zr", "2e", 0.4629, 0.25, 0.8131], ["Co", "2e", 0.6192, 0.25, 0.4261]]}}, "values": {"formation_energy_eV_per_atom": -0.051, "energy_above_hull_meV_per_atom": 161, "cohesive_energy_eV_per_atom": 4.9, "band_gap_eV": 0.0, "states_at_fermi_level_per_eV_per_atom": 0.8, "unenhanced_sommerfeld_coefficient_mJ_per_K2_per_mol_of_atoms": 1.87, "density_g_per_cm3": 5.97, "volume_Å3_per_atom": 22.15, "magnetic_order": "antiferromagnetic", "kind_of_order_is_decided_in_this_method": true, "net_moment_μB_per_formula_unit": 0.0, "dimensions_of_bonding": 3, "is_polar": false, "nearest_neighbours_Å": {"Zr–Co": 2.53, "Y–Co": 2.84}, "neighbours": {"Y": "4 Co (1 at 2.84, 1 at 2.89 and 2 at 2.97 Å), 5 Zr (1 at 3.29, 2 at 3.45 and 2 at 3.58 Å) and 2 Y at 3.60 Å", "Zr": "3 Co (2 at 2.53 and 1 at 2.59 Å), 2 Zr at 3.04 Å and 5 Y (1 at 3.29, 2 at 3.45 and 2 at 3.58 Å) [1 more Co at 3.50 Å]", "Co": "3 Zr (2 at 2.53 and 1 at 2.59 Å), 2 Co at 2.75 Å and 4 Y (1 at 2.84, 1 at 2.89 and 2 at 2.97 Å)"}, "lowest_mixture_of_other_formulas": [{"formula": "ZrCo", "space_group": "Pm-3m", "share_of_atoms": 0.667, "formation_energy_eV_per_atom": -0.318, "structure_is_from": "the Materials Project"}, {"formula": "Y", "share_of_atoms": 0.333}], "energy_above_that_mixture_meV_per_atom": 161}, "run_times": {"relaxation_and_ground_state": ["The learned potential PET-OMat, first guess at the structure, which DFT may not use (6 atoms): 7 s on 4 vCPUs (AMD EPYC).", "r²SCAN single point, 8 runs (6 atoms): from 12 s (350 k-points, light settings) to 42 s (350 k-points, spin-polarised, light settings) on 4 vCPUs, summing to 3.7 min.", "r²SCAN single point, 11 runs (spin-polarised): from 11 s to 62 s (both of those: 12 atoms, 180 k-points, light settings) on 16 vCPUs (AMD EPYC), summing to 5.0 min.", "r²SCAN relaxation, 2 runs (spin-polarised, 6 steps): 24 s (6 atoms, 294 k-points) and 29 s (12 atoms, 150 k-points) on 16 vCPUs (AMD EPYC).", "r²SCAN single point, 2 runs (12 atoms, spin-polarised, light settings): 74 s (180 k-points) and 85 s (175 k-points) on 16 vCPUs (AMD EPYC).", "r²SCAN single point with band energies (12 atoms, 324 k-points, bands at 257 k-points, spin-polarised): 46 s on 16 vCPUs (AMD EPYC).", "Together these used 2.7 vCPU-hours."]}}